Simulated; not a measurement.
{"series": "on several surfaces: NbCl₅ binds at X–H and loses Cl as HCl", "what_changes": "the surface", "about": "These values are gathered from the members' own records, and the series may have further members that aren't given here. A pair of members is compared in the methods that have both. The methods disagree on it if two put it in opposite orders, each by more than any stated margin, and it's otherwise too close to tell if one is within that margin. Signs are counted likewise. A percentage is null where the mean size is within the margin. Agreement between methods doesn't show that they're right.", "quantities": [{"quantity": "the barrier from the lowest earlier minimum on the surface to the saddle, in eV", "methods_and_checks": [{"for": ["Si(100)-(2×1), with one H on each dimer atom"], "about": "Plane-wave PAW DFT on slabs in VASP 6.6.1, with no zero-point terms. A learned potential proposed the structures, r²SCAN+rVV10 converged them, and any other method is a single point on those. This sort of step hasn't been checked against measurements. Where 17 of our saddles' energies from the gas were set against experiments, mostly for small molecules on silicon and metals, r²SCAN+rVV10 was off by 0.38 eV on average (70% of their mean size), and too low in 16. On the same structures the error was 0.30 eV (55%) in rev-vdW-DF2, 0.28 eV (51%) in RPBE. These checks, and any counts of repeated searches, are from calculations in our DFT code, another code. On our DFT code's structures for 81 cases, VASP's barriers and energies differed from that code's by a mean 0.016 eV in r²SCAN+rVV10 (1.4% of their mean size), by 0.009 eV or less in HSE06-D3(BJ) and RPBE (under 1%), and by 0.031 eV in rev-vdW-DF2 (3%). In the 38 quickest of 64 cases that were repeated whole, r²SCAN+rVV10's values differed by a median 0.013 eV (1%). But three of those searches ended with another path or site, and had values up to fourfold, or 1.5 eV, apart. RPBE has no dispersion term, so can put a state that dispersion binds, as it does a large adsorbed molecule, far too high. The methods' agreement is therefore also counted without it. A value “on a cluster” is a hybrid's on the slab, corrected to the named method on a cluster that is cut from it, and so isn't independent of that hybrid's."}, {"for": ["hydroxylated monoclinic HfO₂(-111), with 2.3 terminal OH and 2.3 bridging OH per nm²", "hydroxylated α-Al₂O₃(0001), with 15.3 bridging OH per nm²"], "about": "Plane-wave PAW DFT on slabs in VASP 6.6.1, with no zero-point terms. A learned potential proposed the structures, r²SCAN+rVV10 converged them, and any other method is a single point on those. This sort of step missed our check against measurements. Against 4 measured apparent activation energies, of silanes with silica's OH and of water with Al–CH₃, with zero-point terms added, r²SCAN+rVV10 was off by 0.27 eV on average (31% of their mean size), and too low in 2. On the same structures the error was 0.26 eV (30%) in HSE06-D3(BJ), 0.28 eV (33%) in rev-vdW-DF2, 0.48 eV (56%) in RPBE. Of 5 differences over 0.3 eV between those cases, r²SCAN+rVV10 had the right sign in 3, and was off by 0.45 eV (55%) on average. One reference was measured in supercritical CO₂, and one is our slope through two measured rates. No barrier of a metal precursor, or on a nitride, was checked. As a rough test of energies, one molecule's ligand exchanges in r²SCAN+rVV10 released this share of a whole cycle's measured heat, which includes the film's condensation: 72% for Al₂O₃. These checks, and any counts of repeated searches, are from calculations in our DFT code, another code. On our DFT code's structures for 81 cases, VASP's barriers and energies differed from that code's by a mean 0.016 eV in r²SCAN+rVV10 (1.4% of their mean size), by 0.009 eV or less in HSE06-D3(BJ) and RPBE (under 1%), and by 0.031 eV in rev-vdW-DF2 (3%). In the 38 quickest of 64 cases that were repeated whole, r²SCAN+rVV10's values differed by a median 0.013 eV (1%). But three of those searches ended with another path or site, and had values up to fourfold, or 1.5 eV, apart. RPBE has no dispersion term, so can put a state that dispersion binds, as it does a large adsorbed molecule, far too high. The methods' agreement is therefore also counted without it."}, {"for": ["α-cristobalite SiO₂(101) with 4.9 single silanols per nm²"], "about": "Plane-wave PAW DFT on slabs in VASP 6.6.1, with no zero-point terms. A learned potential proposed the structures, r²SCAN+rVV10 converged them, and any other method is a single point on those. This sort of step missed our check against measurements. Against 4 measured apparent activation energies, of silanes with silica's OH and of water with Al–CH₃, with zero-point terms added, r²SCAN+rVV10 was off by 0.27 eV on average (31% of their mean size), and too low in 2. On the same structures the error was 0.26 eV (30%) in HSE06-D3(BJ), 0.28 eV (33%) in rev-vdW-DF2, 0.48 eV (56%) in RPBE. Of 5 differences over 0.3 eV between those cases, r²SCAN+rVV10 had the right sign in 3, and was off by 0.45 eV (55%) on average. One reference was measured in supercritical CO₂, and one is our slope through two measured rates. No barrier of a metal precursor, or on a nitride, was checked. As a rough test of energies, one molecule's ligand exchanges in r²SCAN+rVV10 released this share of a whole cycle's measured heat, which includes the film's condensation: 72% for Al₂O₃. These checks, and any counts of repeated searches, are from calculations in our DFT code, another code. On our DFT code's structures for 81 cases, VASP's barriers and energies differed from that code's by a mean 0.016 eV in r²SCAN+rVV10 (1.4% of their mean size), by 0.009 eV or less in HSE06-D3(BJ) and RPBE (under 1%), and by 0.031 eV in rev-vdW-DF2 (3%). In the 38 quickest of 64 cases that were repeated whole, r²SCAN+rVV10's values differed by a median 0.013 eV (1%). But three of those searches ended with another path or site, and had values up to fourfold, or 1.5 eV, apart. RPBE has no dispersion term, so can put a state that dispersion binds, as it does a large adsorbed molecule, far too high. The methods' agreement is therefore also counted without it. A value “on a cluster” is a hybrid's on the slab, corrected to the named method on a cluster that is cut from it, and so isn't independent of that hybrid's."}], "members": [{"member": "Si(100)-(2×1), with one H on each dimer atom", "r²SCAN+rVV10": 1.15, "HSE06-D3(BJ)": 1.07, "rev-vdW-DF2": 1.09, "RPBE": 1.41, "ωB97M-V on a cluster": 1.23}, {"member": "hydroxylated monoclinic HfO₂(-111), with 2.3 terminal OH and 2.3 bridging OH per nm²", "note": "Only a part of the step has a saddle."}, {"member": "hydroxylated α-Al₂O₃(0001), with 15.3 bridging OH per nm²", "note": "Its own record lists a doubt. Its largest rise ends at a product far above its lowest. Its barrier is out of a deeper well, in which a bond has already changed.", "r²SCAN+rVV10": 0.73, "HSE06-D3(BJ)": 0.71, "rev-vdW-DF2": 0.7, "RPBE": 0.42}, {"member": "α-cristobalite SiO₂(101) with 4.9 single silanols per nm²", "r²SCAN+rVV10": 0.54, "CCSD(T) on a cluster": 0.58, "HSE06-D3(BJ)": 0.56, "rev-vdW-DF2": 0.53, "RPBE": 0.68, "ωB97M-V on a cluster": 0.54}], "agreement": {"margin": 0.03, "all methods but RPBE and ωB97M-V on a cluster and CCSD(T) on a cluster": {"on_each_member's_sign": {"agree": 3, "disagree": 0}, "on_each_pair's_order": {"agree": 3, "disagree": 0}}, "all methods": {"on_each_member's_sign": {"agree": 3, "disagree": 0}, "on_each_pair's_order": {"agree": 2, "disagree": 1}}, "HSE06-D3(BJ) against r²SCAN+rVV10": {"on_each_member's_sign": {"agree": 3, "disagree": 0}, "on_each_pair's_order": {"agree": 3, "disagree": 0}, "mean_difference": -0.0267, "mean_absolute_difference_as_percent_of_the_mean_size": 5.0, "mean_absolute_difference_in_changes_between_members_as_percent_of_their_mean_size": 16.4}, "rev-vdW-DF2 against r²SCAN+rVV10": {"on_each_member's_sign": {"agree": 3, "disagree": 0}, "on_each_pair's_order": {"agree": 3, "disagree": 0}, "mean_difference": -0.0333, "mean_absolute_difference_as_percent_of_the_mean_size": 4.1, "mean_absolute_difference_in_changes_between_members_as_percent_of_their_mean_size": 8.2}, "RPBE against r²SCAN+rVV10": {"on_each_member's_sign": {"agree": 3, "disagree": 0}, "on_each_pair's_order": {"agree": 2, "disagree": 1}, "mean_difference": 0.03, "mean_absolute_difference_as_percent_of_the_mean_size": 29.3, "mean_absolute_difference_in_changes_between_members_as_percent_of_their_mean_size": 93.4}, "ωB97M-V on a cluster against r²SCAN+rVV10": {"on_each_member's_sign": {"agree": 2, "disagree": 0}, "on_each_pair's_order": {"agree": 1, "disagree": 0}, "mean_difference": 0.04, "mean_absolute_difference_as_percent_of_the_mean_size": 4.7, "mean_absolute_difference_in_changes_between_members_as_percent_of_their_mean_size": 13.1}}}, {"quantity": "the largest rise on the whole way from the reactants to the products, any desorption included, in eV", "methods_and_checks": [{"for": ["Si(100)-(2×1), with one H on each dimer atom"], "about": "Plane-wave PAW DFT on slabs in VASP 6.6.1, with no zero-point terms. A learned potential proposed the structures, r²SCAN+rVV10 converged them, and any other method is a single point on those. This sort of step hasn't been checked against measurements. Where 17 of our saddles' energies from the gas were set against experiments, mostly for small molecules on silicon and metals, r²SCAN+rVV10 was off by 0.38 eV on average (70% of their mean size), and too low in 16. On the same structures the error was 0.30 eV (55%) in rev-vdW-DF2, 0.28 eV (51%) in RPBE. These checks, and any counts of repeated searches, are from calculations in our DFT code, another code. On our DFT code's structures for 81 cases, VASP's barriers and energies differed from that code's by a mean 0.016 eV in r²SCAN+rVV10 (1.4% of their mean size), by 0.009 eV or less in HSE06-D3(BJ) and RPBE (under 1%), and by 0.031 eV in rev-vdW-DF2 (3%). In the 38 quickest of 64 cases that were repeated whole, r²SCAN+rVV10's values differed by a median 0.013 eV (1%). But three of those searches ended with another path or site, and had values up to fourfold, or 1.5 eV, apart. RPBE has no dispersion term, so can put a state that dispersion binds, as it does a large adsorbed molecule, far too high. The methods' agreement is therefore also counted without it. A value “on a cluster” is a hybrid's on the slab, corrected to the named method on a cluster that is cut from it, and so isn't independent of that hybrid's."}, {"for": ["hydroxylated monoclinic HfO₂(-111), with 2.3 terminal OH and 2.3 bridging OH per nm²", "hydroxylated α-Al₂O₃(0001), with 15.3 bridging OH per nm²"], "about": "Plane-wave PAW DFT on slabs in VASP 6.6.1, with no zero-point terms. A learned potential proposed the structures, r²SCAN+rVV10 converged them, and any other method is a single point on those. This sort of step missed our check against measurements. Against 4 measured apparent activation energies, of silanes with silica's OH and of water with Al–CH₃, with zero-point terms added, r²SCAN+rVV10 was off by 0.27 eV on average (31% of their mean size), and too low in 2. On the same structures the error was 0.26 eV (30%) in HSE06-D3(BJ), 0.28 eV (33%) in rev-vdW-DF2, 0.48 eV (56%) in RPBE. Of 5 differences over 0.3 eV between those cases, r²SCAN+rVV10 had the right sign in 3, and was off by 0.45 eV (55%) on average. One reference was measured in supercritical CO₂, and one is our slope through two measured rates. No barrier of a metal precursor, or on a nitride, was checked. As a rough test of energies, one molecule's ligand exchanges in r²SCAN+rVV10 released this share of a whole cycle's measured heat, which includes the film's condensation: 72% for Al₂O₃. These checks, and any counts of repeated searches, are from calculations in our DFT code, another code. On our DFT code's structures for 81 cases, VASP's barriers and energies differed from that code's by a mean 0.016 eV in r²SCAN+rVV10 (1.4% of their mean size), by 0.009 eV or less in HSE06-D3(BJ) and RPBE (under 1%), and by 0.031 eV in rev-vdW-DF2 (3%). In the 38 quickest of 64 cases that were repeated whole, r²SCAN+rVV10's values differed by a median 0.013 eV (1%). But three of those searches ended with another path or site, and had values up to fourfold, or 1.5 eV, apart. RPBE has no dispersion term, so can put a state that dispersion binds, as it does a large adsorbed molecule, far too high. The methods' agreement is therefore also counted without it."}, {"for": ["α-cristobalite SiO₂(101) with 4.9 single silanols per nm²"], "about": "Plane-wave PAW DFT on slabs in VASP 6.6.1, with no zero-point terms. A learned potential proposed the structures, r²SCAN+rVV10 converged them, and any other method is a single point on those. This sort of step missed our check against measurements. Against 4 measured apparent activation energies, of silanes with silica's OH and of water with Al–CH₃, with zero-point terms added, r²SCAN+rVV10 was off by 0.27 eV on average (31% of their mean size), and too low in 2. On the same structures the error was 0.26 eV (30%) in HSE06-D3(BJ), 0.28 eV (33%) in rev-vdW-DF2, 0.48 eV (56%) in RPBE. Of 5 differences over 0.3 eV between those cases, r²SCAN+rVV10 had the right sign in 3, and was off by 0.45 eV (55%) on average. One reference was measured in supercritical CO₂, and one is our slope through two measured rates. No barrier of a metal precursor, or on a nitride, was checked. As a rough test of energies, one molecule's ligand exchanges in r²SCAN+rVV10 released this share of a whole cycle's measured heat, which includes the film's condensation: 72% for Al₂O₃. These checks, and any counts of repeated searches, are from calculations in our DFT code, another code. On our DFT code's structures for 81 cases, VASP's barriers and energies differed from that code's by a mean 0.016 eV in r²SCAN+rVV10 (1.4% of their mean size), by 0.009 eV or less in HSE06-D3(BJ) and RPBE (under 1%), and by 0.031 eV in rev-vdW-DF2 (3%). In the 38 quickest of 64 cases that were repeated whole, r²SCAN+rVV10's values differed by a median 0.013 eV (1%). But three of those searches ended with another path or site, and had values up to fourfold, or 1.5 eV, apart. RPBE has no dispersion term, so can put a state that dispersion binds, as it does a large adsorbed molecule, far too high. The methods' agreement is therefore also counted without it. A value “on a cluster” is a hybrid's on the slab, corrected to the named method on a cluster that is cut from it, and so isn't independent of that hybrid's."}], "members": [{"member": "Si(100)-(2×1), with one H on each dimer atom", "r²SCAN+rVV10": 1.15, "HSE06-D3(BJ)": 1.07, "rev-vdW-DF2": 1.09, "RPBE": 1.83, "ωB97M-V on a cluster": 1.23}, {"member": "hydroxylated monoclinic HfO₂(-111), with 2.3 terminal OH and 2.3 bridging OH per nm²", "note": "Its own record lists a doubt. Its largest rise ends at a product far above its lowest.", "r²SCAN+rVV10": 1.41, "HSE06-D3(BJ)": 1.44, "rev-vdW-DF2": 1.29, "RPBE": 0.79}, {"member": "hydroxylated α-Al₂O₃(0001), with 15.3 bridging OH per nm²", "note": "Its own record lists a doubt. Its largest rise ends at a product far above its lowest. Its barrier is out of a deeper well, in which a bond has already changed.", "r²SCAN+rVV10": 0.83, "HSE06-D3(BJ)": 0.74, "rev-vdW-DF2": 0.82, "RPBE": 0.42}, {"member": "α-cristobalite SiO₂(101) with 4.9 single silanols per nm²", "r²SCAN+rVV10": 0.59, "CCSD(T) on a cluster": 0.58, "HSE06-D3(BJ)": 0.56, "rev-vdW-DF2": 0.53, "RPBE": 0.92, "ωB97M-V on a cluster": 0.54}], "agreement": {"margin": 0.03, "all methods but RPBE and ωB97M-V on a cluster and CCSD(T) on a cluster": {"on_each_member's_sign": {"agree": 4, "disagree": 0}, "on_each_pair's_order": {"agree": 6, "disagree": 0}}, "all methods": {"on_each_member's_sign": {"agree": 4, "disagree": 0}, "on_each_pair's_order": {"agree": 3, "disagree": 3}}, "HSE06-D3(BJ) against r²SCAN+rVV10": {"on_each_member's_sign": {"agree": 4, "disagree": 0}, "on_each_pair's_order": {"agree": 6, "disagree": 0}, "mean_difference": -0.0425, "mean_absolute_difference_as_percent_of_the_mean_size": 5.8, "mean_absolute_difference_in_changes_between_members_as_percent_of_their_mean_size": 14.7}, "rev-vdW-DF2 against r²SCAN+rVV10": {"on_each_member's_sign": {"agree": 4, "disagree": 0}, "on_each_pair's_order": {"agree": 6, "disagree": 0}, "mean_difference": -0.0625, "mean_absolute_difference_as_percent_of_the_mean_size": 6.3, "mean_absolute_difference_in_changes_between_members_as_percent_of_their_mean_size": 11.9}, "RPBE against r²SCAN+rVV10": {"on_each_member's_sign": {"agree": 4, "disagree": 0}, "on_each_pair's_order": {"agree": 3, "disagree": 3}, "mean_difference": -0.005, "mean_absolute_difference_as_percent_of_the_mean_size": 51.3, "mean_absolute_difference_in_changes_between_members_as_percent_of_their_mean_size": 166.9}, "ωB97M-V on a cluster against r²SCAN+rVV10": {"on_each_member's_sign": {"agree": 2, "disagree": 0}, "on_each_pair's_order": {"agree": 1, "disagree": 0}, "mean_difference": 0.015, "mean_absolute_difference_as_percent_of_the_mean_size": 7.5, "mean_absolute_difference_in_changes_between_members_as_percent_of_their_mean_size": 23.2}}}, {"quantity": "the saddle's energy from the gas, in eV", "methods_and_checks": [{"for": ["Si(100)-(2×1), with one H on each dimer atom"], "about": "Plane-wave PAW DFT on slabs in VASP 6.6.1, with no zero-point terms. A learned potential proposed the structures, r²SCAN+rVV10 converged them, and any other method is a single point on those. This sort of step hasn't been checked against measurements. Where 17 of our saddles' energies from the gas were set against experiments, mostly for small molecules on silicon and metals, r²SCAN+rVV10 was off by 0.38 eV on average (70% of their mean size), and too low in 16. On the same structures the error was 0.30 eV (55%) in rev-vdW-DF2, 0.28 eV (51%) in RPBE. These checks, and any counts of repeated searches, are from calculations in our DFT code, another code. On our DFT code's structures for 81 cases, VASP's barriers and energies differed from that code's by a mean 0.016 eV in r²SCAN+rVV10 (1.4% of their mean size), by 0.009 eV or less in HSE06-D3(BJ) and RPBE (under 1%), and by 0.031 eV in rev-vdW-DF2 (3%). In the 38 quickest of 64 cases that were repeated whole, r²SCAN+rVV10's values differed by a median 0.013 eV (1%). But three of those searches ended with another path or site, and had values up to fourfold, or 1.5 eV, apart. RPBE has no dispersion term, so can put a state that dispersion binds, as it does a large adsorbed molecule, far too high. The methods' agreement is therefore also counted without it. A value “on a cluster” is a hybrid's on the slab, corrected to the named method on a cluster that is cut from it, and so isn't independent of that hybrid's."}, {"for": ["hydroxylated monoclinic HfO₂(-111), with 2.3 terminal OH and 2.3 bridging OH per nm²", "hydroxylated α-Al₂O₃(0001), with 15.3 bridging OH per nm²"], "about": "Plane-wave PAW DFT on slabs in VASP 6.6.1, with no zero-point terms. A learned potential proposed the structures, r²SCAN+rVV10 converged them, and any other method is a single point on those. This sort of step missed our check against measurements. Against 4 measured apparent activation energies, of silanes with silica's OH and of water with Al–CH₃, with zero-point terms added, r²SCAN+rVV10 was off by 0.27 eV on average (31% of their mean size), and too low in 2. On the same structures the error was 0.26 eV (30%) in HSE06-D3(BJ), 0.28 eV (33%) in rev-vdW-DF2, 0.48 eV (56%) in RPBE. Of 5 differences over 0.3 eV between those cases, r²SCAN+rVV10 had the right sign in 3, and was off by 0.45 eV (55%) on average. One reference was measured in supercritical CO₂, and one is our slope through two measured rates. No barrier of a metal precursor, or on a nitride, was checked. As a rough test of energies, one molecule's ligand exchanges in r²SCAN+rVV10 released this share of a whole cycle's measured heat, which includes the film's condensation: 72% for Al₂O₃. These checks, and any counts of repeated searches, are from calculations in our DFT code, another code. On our DFT code's structures for 81 cases, VASP's barriers and energies differed from that code's by a mean 0.016 eV in r²SCAN+rVV10 (1.4% of their mean size), by 0.009 eV or less in HSE06-D3(BJ) and RPBE (under 1%), and by 0.031 eV in rev-vdW-DF2 (3%). In the 38 quickest of 64 cases that were repeated whole, r²SCAN+rVV10's values differed by a median 0.013 eV (1%). But three of those searches ended with another path or site, and had values up to fourfold, or 1.5 eV, apart. RPBE has no dispersion term, so can put a state that dispersion binds, as it does a large adsorbed molecule, far too high. The methods' agreement is therefore also counted without it."}, {"for": ["α-cristobalite SiO₂(101) with 4.9 single silanols per nm²"], "about": "Plane-wave PAW DFT on slabs in VASP 6.6.1, with no zero-point terms. A learned potential proposed the structures, r²SCAN+rVV10 converged them, and any other method is a single point on those. This sort of step missed our check against measurements. Against 4 measured apparent activation energies, of silanes with silica's OH and of water with Al–CH₃, with zero-point terms added, r²SCAN+rVV10 was off by 0.27 eV on average (31% of their mean size), and too low in 2. On the same structures the error was 0.26 eV (30%) in HSE06-D3(BJ), 0.28 eV (33%) in rev-vdW-DF2, 0.48 eV (56%) in RPBE. Of 5 differences over 0.3 eV between those cases, r²SCAN+rVV10 had the right sign in 3, and was off by 0.45 eV (55%) on average. One reference was measured in supercritical CO₂, and one is our slope through two measured rates. No barrier of a metal precursor, or on a nitride, was checked. As a rough test of energies, one molecule's ligand exchanges in r²SCAN+rVV10 released this share of a whole cycle's measured heat, which includes the film's condensation: 72% for Al₂O₃. These checks, and any counts of repeated searches, are from calculations in our DFT code, another code. On our DFT code's structures for 81 cases, VASP's barriers and energies differed from that code's by a mean 0.016 eV in r²SCAN+rVV10 (1.4% of their mean size), by 0.009 eV or less in HSE06-D3(BJ) and RPBE (under 1%), and by 0.031 eV in rev-vdW-DF2 (3%). In the 38 quickest of 64 cases that were repeated whole, r²SCAN+rVV10's values differed by a median 0.013 eV (1%). But three of those searches ended with another path or site, and had values up to fourfold, or 1.5 eV, apart. RPBE has no dispersion term, so can put a state that dispersion binds, as it does a large adsorbed molecule, far too high. The methods' agreement is therefore also counted without it. A value “on a cluster” is a hybrid's on the slab, corrected to the named method on a cluster that is cut from it, and so isn't independent of that hybrid's."}], "members": [{"member": "Si(100)-(2×1), with one H on each dimer atom", "r²SCAN+rVV10": 0.4, "HSE06-D3(BJ)": 0.1, "rev-vdW-DF2": 0.33, "RPBE": 1.83, "ωB97M-V on a cluster": 0.32}, {"member": "hydroxylated monoclinic HfO₂(-111), with 2.3 terminal OH and 2.3 bridging OH per nm²", "note": "Only a part of the step has a saddle."}, {"member": "hydroxylated α-Al₂O₃(0001), with 15.3 bridging OH per nm²", "note": "Its own record lists a doubt. Its largest rise ends at a product far above its lowest. Its barrier is out of a deeper well, in which a bond has already changed.", "r²SCAN+rVV10": -0.89, "HSE06-D3(BJ)": -1.15, "rev-vdW-DF2": -0.85, "RPBE": 0.42}, {"member": "α-cristobalite SiO₂(101) with 4.9 single silanols per nm²", "r²SCAN+rVV10": -0.54, "CCSD(T) on a cluster": -0.58, "HSE06-D3(BJ)": -0.56, "rev-vdW-DF2": -0.41, "RPBE": 0.92, "ωB97M-V on a cluster": -0.64}], "agreement": {"margin": 0.03, "all methods but RPBE and ωB97M-V on a cluster and CCSD(T) on a cluster": {"on_each_member's_sign": {"agree": 3, "disagree": 0}, "on_each_pair's_order": {"agree": 3, "disagree": 0}}, "all methods": {"on_each_member's_sign": {"agree": 1, "disagree": 2}, "on_each_pair's_order": {"agree": 3, "disagree": 0}}, "HSE06-D3(BJ) against r²SCAN+rVV10": {"on_each_member's_sign": {"agree": 3, "disagree": 0}, "on_each_pair's_order": {"agree": 3, "disagree": 0}, "mean_difference": -0.193, "mean_absolute_difference_as_percent_of_the_mean_size": 31.7, "mean_absolute_difference_in_changes_between_members_as_percent_of_their_mean_size": 21.7}, "rev-vdW-DF2 against r²SCAN+rVV10": {"on_each_member's_sign": {"agree": 3, "disagree": 0}, "on_each_pair's_order": {"agree": 3, "disagree": 0}, "mean_difference": 0.0333, "mean_absolute_difference_as_percent_of_the_mean_size": 13.1, "mean_absolute_difference_in_changes_between_members_as_percent_of_their_mean_size": 15.5}, "RPBE against r²SCAN+rVV10": {"on_each_member's_sign": {"agree": 1, "disagree": 2}, "on_each_pair's_order": {"agree": 3, "disagree": 0}, "mean_difference": 1.4, "mean_absolute_difference_as_percent_of_the_mean_size": 229.5, "mean_absolute_difference_in_changes_between_members_as_percent_of_their_mean_size": 11.6}, "ωB97M-V on a cluster against r²SCAN+rVV10": {"on_each_member's_sign": {"agree": 2, "disagree": 0}, "on_each_pair's_order": {"agree": 1, "disagree": 0}, "mean_difference": -0.09, "mean_absolute_difference_as_percent_of_the_mean_size": 19.1, "mean_absolute_difference_in_changes_between_members_as_percent_of_their_mean_size": 2.1}}}, {"quantity": "the adsorption energy, in eV", "methods_and_checks": [{"for": ["Si(100)-(2×1), with one H on each dimer atom"], "about": "Plane-wave PAW DFT on slabs in VASP 6.6.1, with no zero-point terms. A learned potential proposed the structures, r²SCAN+rVV10 converged them, and any other method is a single point on those. This sort of step hasn't been checked against measurements. Where 17 of our saddles' energies from the gas were set against experiments, mostly for small molecules on silicon and metals, r²SCAN+rVV10 was off by 0.38 eV on average (70% of their mean size), and too low in 16. On the same structures the error was 0.30 eV (55%) in rev-vdW-DF2, 0.28 eV (51%) in RPBE. These checks, and any counts of repeated searches, are from calculations in our DFT code, another code. On our DFT code's structures for 81 cases, VASP's barriers and energies differed from that code's by a mean 0.016 eV in r²SCAN+rVV10 (1.4% of their mean size), by 0.009 eV or less in HSE06-D3(BJ) and RPBE (under 1%), and by 0.031 eV in rev-vdW-DF2 (3%). In the 38 quickest of 64 cases that were repeated whole, r²SCAN+rVV10's values differed by a median 0.013 eV (1%). But three of those searches ended with another path or site, and had values up to fourfold, or 1.5 eV, apart. RPBE has no dispersion term, so can put a state that dispersion binds, as it does a large adsorbed molecule, far too high. The methods' agreement is therefore also counted without it. A value “on a cluster” is a hybrid's on the slab, corrected to the named method on a cluster that is cut from it, and so isn't independent of that hybrid's."}, {"for": ["hydroxylated monoclinic HfO₂(-111), with 2.3 terminal OH and 2.3 bridging OH per nm²", "hydroxylated α-Al₂O₃(0001), with 15.3 bridging OH per nm²"], "about": "Plane-wave PAW DFT on slabs in VASP 6.6.1, with no zero-point terms. A learned potential proposed the structures, r²SCAN+rVV10 converged them, and any other method is a single point on those. This sort of step missed our check against measurements. Against 4 measured apparent activation energies, of silanes with silica's OH and of water with Al–CH₃, with zero-point terms added, r²SCAN+rVV10 was off by 0.27 eV on average (31% of their mean size), and too low in 2. On the same structures the error was 0.26 eV (30%) in HSE06-D3(BJ), 0.28 eV (33%) in rev-vdW-DF2, 0.48 eV (56%) in RPBE. Of 5 differences over 0.3 eV between those cases, r²SCAN+rVV10 had the right sign in 3, and was off by 0.45 eV (55%) on average. One reference was measured in supercritical CO₂, and one is our slope through two measured rates. No barrier of a metal precursor, or on a nitride, was checked. As a rough test of energies, one molecule's ligand exchanges in r²SCAN+rVV10 released this share of a whole cycle's measured heat, which includes the film's condensation: 72% for Al₂O₃. These checks, and any counts of repeated searches, are from calculations in our DFT code, another code. On our DFT code's structures for 81 cases, VASP's barriers and energies differed from that code's by a mean 0.016 eV in r²SCAN+rVV10 (1.4% of their mean size), by 0.009 eV or less in HSE06-D3(BJ) and RPBE (under 1%), and by 0.031 eV in rev-vdW-DF2 (3%). In the 38 quickest of 64 cases that were repeated whole, r²SCAN+rVV10's values differed by a median 0.013 eV (1%). But three of those searches ended with another path or site, and had values up to fourfold, or 1.5 eV, apart. RPBE has no dispersion term, so can put a state that dispersion binds, as it does a large adsorbed molecule, far too high. The methods' agreement is therefore also counted without it."}, {"for": ["α-cristobalite SiO₂(101) with 4.9 single silanols per nm²"], "about": "Plane-wave PAW DFT on slabs in VASP 6.6.1, with no zero-point terms. A learned potential proposed the structures, r²SCAN+rVV10 converged them, and any other method is a single point on those. This sort of step missed our check against measurements. Against 4 measured apparent activation energies, of silanes with silica's OH and of water with Al–CH₃, with zero-point terms added, r²SCAN+rVV10 was off by 0.27 eV on average (31% of their mean size), and too low in 2. On the same structures the error was 0.26 eV (30%) in HSE06-D3(BJ), 0.28 eV (33%) in rev-vdW-DF2, 0.48 eV (56%) in RPBE. Of 5 differences over 0.3 eV between those cases, r²SCAN+rVV10 had the right sign in 3, and was off by 0.45 eV (55%) on average. One reference was measured in supercritical CO₂, and one is our slope through two measured rates. No barrier of a metal precursor, or on a nitride, was checked. As a rough test of energies, one molecule's ligand exchanges in r²SCAN+rVV10 released this share of a whole cycle's measured heat, which includes the film's condensation: 72% for Al₂O₃. These checks, and any counts of repeated searches, are from calculations in our DFT code, another code. On our DFT code's structures for 81 cases, VASP's barriers and energies differed from that code's by a mean 0.016 eV in r²SCAN+rVV10 (1.4% of their mean size), by 0.009 eV or less in HSE06-D3(BJ) and RPBE (under 1%), and by 0.031 eV in rev-vdW-DF2 (3%). In the 38 quickest of 64 cases that were repeated whole, r²SCAN+rVV10's values differed by a median 0.013 eV (1%). But three of those searches ended with another path or site, and had values up to fourfold, or 1.5 eV, apart. RPBE has no dispersion term, so can put a state that dispersion binds, as it does a large adsorbed molecule, far too high. The methods' agreement is therefore also counted without it. A value “on a cluster” is a hybrid's on the slab, corrected to the named method on a cluster that is cut from it, and so isn't independent of that hybrid's."}], "members": [{"member": "Si(100)-(2×1), with one H on each dimer atom", "r²SCAN+rVV10": -0.75, "HSE06-D3(BJ)": -0.97, "rev-vdW-DF2": -0.76, "RPBE": 0.42, "ωB97M-V on a cluster": -0.91}, {"member": "hydroxylated monoclinic HfO₂(-111), with 2.3 terminal OH and 2.3 bridging OH per nm²", "note": "Its own record lists a doubt. In its adsorbed state a bond of the surface's own has already changed. Its largest rise ends at a product far above its lowest.", "r²SCAN+rVV10": -3.03, "HSE06-D3(BJ)": -3.33, "rev-vdW-DF2": -2.64, "RPBE": -1.02}, {"member": "hydroxylated α-Al₂O₃(0001), with 15.3 bridging OH per nm²", "note": "Its own record lists a doubt. In its adsorbed state a bond of the surface's own has already changed. Its largest rise ends at a product far above its lowest. Its barrier is out of a deeper well, in which a bond has already changed.", "r²SCAN+rVV10": -1.28, "HSE06-D3(BJ)": -1.5, "rev-vdW-DF2": -1.18, "RPBE": 0.15}, {"member": "α-cristobalite SiO₂(101) with 4.9 single silanols per nm²", "r²SCAN+rVV10": -1.08, "CCSD(T) on a cluster": -1.16, "HSE06-D3(BJ)": -1.12, "rev-vdW-DF2": -0.93, "RPBE": 0.25, "ωB97M-V on a cluster": -1.18}], "agreement": {"margin": 0.03, "all methods but RPBE and ωB97M-V on a cluster and CCSD(T) on a cluster": {"on_each_member's_sign": {"agree": 4, "disagree": 0}, "on_each_pair's_order": {"agree": 6, "disagree": 0}}, "all methods": {"on_each_member's_sign": {"agree": 1, "disagree": 3}, "on_each_pair's_order": {"agree": 6, "disagree": 0}}, "HSE06-D3(BJ) against r²SCAN+rVV10": {"on_each_member's_sign": {"agree": 4, "disagree": 0}, "on_each_pair's_order": {"agree": 6, "disagree": 0}, "mean_difference": -0.195, "mean_absolute_difference_as_percent_of_the_mean_size": 12.7, "mean_absolute_difference_in_changes_between_members_as_percent_of_their_mean_size": 11.1}, "rev-vdW-DF2 against r²SCAN+rVV10": {"on_each_member's_sign": {"agree": 4, "disagree": 0}, "on_each_pair's_order": {"agree": 6, "disagree": 0}, "mean_difference": 0.157, "mean_absolute_difference_as_percent_of_the_mean_size": 10.6, "mean_absolute_difference_in_changes_between_members_as_percent_of_their_mean_size": 17.8}, "RPBE against r²SCAN+rVV10": {"on_each_member's_sign": {"agree": 1, "disagree": 3}, "on_each_pair's_order": {"agree": 6, "disagree": 0}, "mean_difference": 1.48, "mean_absolute_difference_as_percent_of_the_mean_size": 96.7, "mean_absolute_difference_in_changes_between_members_as_percent_of_their_mean_size": 37.2}, "ωB97M-V on a cluster against r²SCAN+rVV10": {"on_each_member's_sign": {"agree": 2, "disagree": 0}, "on_each_pair's_order": {"agree": 1, "disagree": 0}, "mean_difference": -0.13, "mean_absolute_difference_as_percent_of_the_mean_size": 14.2, "mean_absolute_difference_in_changes_between_members_as_percent_of_their_mean_size": 18.2}}}, {"quantity": "the reaction energy, in eV", "methods_and_checks": [{"for": ["Si(100)-(2×1), with one H on each dimer atom"], "about": "Plane-wave PAW DFT on slabs in VASP 6.6.1, with no zero-point terms. A learned potential proposed the structures, r²SCAN+rVV10 converged them, and any other method is a single point on those. This sort of step hasn't been checked against measurements. Where 17 of our saddles' energies from the gas were set against experiments, mostly for small molecules on silicon and metals, r²SCAN+rVV10 was off by 0.38 eV on average (70% of their mean size), and too low in 16. On the same structures the error was 0.30 eV (55%) in rev-vdW-DF2, 0.28 eV (51%) in RPBE. These checks, and any counts of repeated searches, are from calculations in our DFT code, another code. On our DFT code's structures for 81 cases, VASP's barriers and energies differed from that code's by a mean 0.016 eV in r²SCAN+rVV10 (1.4% of their mean size), by 0.009 eV or less in HSE06-D3(BJ) and RPBE (under 1%), and by 0.031 eV in rev-vdW-DF2 (3%). In the 38 quickest of 64 cases that were repeated whole, r²SCAN+rVV10's values differed by a median 0.013 eV (1%). But three of those searches ended with another path or site, and had values up to fourfold, or 1.5 eV, apart. RPBE has no dispersion term, so can put a state that dispersion binds, as it does a large adsorbed molecule, far too high. The methods' agreement is therefore also counted without it. A value “on a cluster” is a hybrid's on the slab, corrected to the named method on a cluster that is cut from it, and so isn't independent of that hybrid's."}, {"for": ["hydroxylated monoclinic HfO₂(-111), with 2.3 terminal OH and 2.3 bridging OH per nm²", "hydroxylated α-Al₂O₃(0001), with 15.3 bridging OH per nm²"], "about": "Plane-wave PAW DFT on slabs in VASP 6.6.1, with no zero-point terms. A learned potential proposed the structures, r²SCAN+rVV10 converged them, and any other method is a single point on those. This sort of step missed our check against measurements. Against 4 measured apparent activation energies, of silanes with silica's OH and of water with Al–CH₃, with zero-point terms added, r²SCAN+rVV10 was off by 0.27 eV on average (31% of their mean size), and too low in 2. On the same structures the error was 0.26 eV (30%) in HSE06-D3(BJ), 0.28 eV (33%) in rev-vdW-DF2, 0.48 eV (56%) in RPBE. Of 5 differences over 0.3 eV between those cases, r²SCAN+rVV10 had the right sign in 3, and was off by 0.45 eV (55%) on average. One reference was measured in supercritical CO₂, and one is our slope through two measured rates. No barrier of a metal precursor, or on a nitride, was checked. As a rough test of energies, one molecule's ligand exchanges in r²SCAN+rVV10 released this share of a whole cycle's measured heat, which includes the film's condensation: 72% for Al₂O₃. These checks, and any counts of repeated searches, are from calculations in our DFT code, another code. On our DFT code's structures for 81 cases, VASP's barriers and energies differed from that code's by a mean 0.016 eV in r²SCAN+rVV10 (1.4% of their mean size), by 0.009 eV or less in HSE06-D3(BJ) and RPBE (under 1%), and by 0.031 eV in rev-vdW-DF2 (3%). In the 38 quickest of 64 cases that were repeated whole, r²SCAN+rVV10's values differed by a median 0.013 eV (1%). But three of those searches ended with another path or site, and had values up to fourfold, or 1.5 eV, apart. RPBE has no dispersion term, so can put a state that dispersion binds, as it does a large adsorbed molecule, far too high. The methods' agreement is therefore also counted without it."}, {"for": ["α-cristobalite SiO₂(101) with 4.9 single silanols per nm²"], "about": "Plane-wave PAW DFT on slabs in VASP 6.6.1, with no zero-point terms. A learned potential proposed the structures, r²SCAN+rVV10 converged them, and any other method is a single point on those. This sort of step missed our check against measurements. Against 4 measured apparent activation energies, of silanes with silica's OH and of water with Al–CH₃, with zero-point terms added, r²SCAN+rVV10 was off by 0.27 eV on average (31% of their mean size), and too low in 2. On the same structures the error was 0.26 eV (30%) in HSE06-D3(BJ), 0.28 eV (33%) in rev-vdW-DF2, 0.48 eV (56%) in RPBE. Of 5 differences over 0.3 eV between those cases, r²SCAN+rVV10 had the right sign in 3, and was off by 0.45 eV (55%) on average. One reference was measured in supercritical CO₂, and one is our slope through two measured rates. No barrier of a metal precursor, or on a nitride, was checked. As a rough test of energies, one molecule's ligand exchanges in r²SCAN+rVV10 released this share of a whole cycle's measured heat, which includes the film's condensation: 72% for Al₂O₃. These checks, and any counts of repeated searches, are from calculations in our DFT code, another code. On our DFT code's structures for 81 cases, VASP's barriers and energies differed from that code's by a mean 0.016 eV in r²SCAN+rVV10 (1.4% of their mean size), by 0.009 eV or less in HSE06-D3(BJ) and RPBE (under 1%), and by 0.031 eV in rev-vdW-DF2 (3%). In the 38 quickest of 64 cases that were repeated whole, r²SCAN+rVV10's values differed by a median 0.013 eV (1%). But three of those searches ended with another path or site, and had values up to fourfold, or 1.5 eV, apart. RPBE has no dispersion term, so can put a state that dispersion binds, as it does a large adsorbed molecule, far too high. The methods' agreement is therefore also counted without it. A value “on a cluster” is a hybrid's on the slab, corrected to the named method on a cluster that is cut from it, and so isn't independent of that hybrid's."}], "members": [{"member": "Si(100)-(2×1), with one H on each dimer atom", "r²SCAN+rVV10": 0.36, "HSE06-D3(BJ)": -0.07, "rev-vdW-DF2": 0.29, "RPBE": 1.19, "ωB97M-V on a cluster": -0.02}, {"member": "hydroxylated monoclinic HfO₂(-111), with 2.3 terminal OH and 2.3 bridging OH per nm²", "note": "Its own record lists a doubt. Its largest rise ends at a product far above its lowest.", "r²SCAN+rVV10": -2.15, "HSE06-D3(BJ)": -2.51, "rev-vdW-DF2": -1.81, "RPBE": -0.52}, {"member": "hydroxylated α-Al₂O₃(0001), with 15.3 bridging OH per nm²", "note": "Its own record lists a doubt. Its largest rise ends at a product far above its lowest. Its barrier is out of a deeper well, in which a bond has already changed.", "r²SCAN+rVV10": -1.6, "HSE06-D3(BJ)": -1.91, "rev-vdW-DF2": -1.48, "RPBE": -0.05}, {"member": "α-cristobalite SiO₂(101) with 4.9 single silanols per nm²", "note": "In HSE06-D3(BJ) and RPBE another of its products lies lower.", "r²SCAN+rVV10": -0.55, "HSE06-D3(BJ)": -0.6, "rev-vdW-DF2": -0.44, "RPBE": 0.43}], "agreement": {"margin": 0.03, "all methods but RPBE and ωB97M-V on a cluster": {"on_each_member's_sign": {"agree": 3, "disagree": 1}, "on_each_pair's_order": {"agree": 6, "disagree": 0}}, "all methods": {"on_each_member's_sign": {"agree": 2, "disagree": 2}, "on_each_pair's_order": {"agree": 6, "disagree": 0}}, "HSE06-D3(BJ) against r²SCAN+rVV10": {"on_each_member's_sign": {"agree": 3, "disagree": 1}, "on_each_pair's_order": {"agree": 6, "disagree": 0}, "mean_difference": -0.287, "mean_absolute_difference_as_percent_of_the_mean_size": 24.7, "mean_absolute_difference_in_changes_between_members_as_percent_of_their_mean_size": 13.9}, "rev-vdW-DF2 against r²SCAN+rVV10": {"on_each_member's_sign": {"agree": 4, "disagree": 0}, "on_each_pair's_order": {"agree": 6, "disagree": 0}, "mean_difference": 0.125, "mean_absolute_difference_as_percent_of_the_mean_size": 13.7, "mean_absolute_difference_in_changes_between_members_as_percent_of_their_mean_size": 14.5}, "RPBE against r²SCAN+rVV10": {"on_each_member's_sign": {"agree": 3, "disagree": 1}, "on_each_pair's_order": {"agree": 6, "disagree": 0}, "mean_difference": 1.25, "mean_absolute_difference_as_percent_of_the_mean_size": 107.1, "mean_absolute_difference_in_changes_between_members_as_percent_of_their_mean_size": 34.6}}}]}